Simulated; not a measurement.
{"formula": "Ti3VRu2", "space_group": "P4/mmm", "property": "electric field gradients and quadrupole couplings", "method": {"name": "r²SCAN", "program": "dft", "known_error": "In our tests on 74 crystals, none a known magnet or with a U, 83 quadrupole couplings lay typically 10% from the measured ones, but small ones can be far off, and in four salts with nearly degenerate d orbitals Fe's Mössbauer splittings were mostly 1.6 to 3 times too large."}, "notes": ["The gradients are for atoms at rest. Vzz is the tensor's principal value of largest size. A coupling is the size of eQVzz/h, for the isotope's tabulated quadrupole moment Q (Stone, IAEA, INDC(NDS)-0833, 2021). A site's number counts its element's sites in the structure's order.", "The gradients are those of the magnetic state, whose order, uneven filling of the orbitals or slight distortion can give a site a gradient or an asymmetry that the structure's symmetry forbids. Where it makes a site's atoms differ, the largest is given. An NQR line leaves out the hyperfine field of that order, which would split it.", "The remaining notes are on the crystal's structure and ground state.", "r²SCAN can give a metal moments that are too large, or that the real one lacks, and can choose the wrong order."], "caution": "Some of these results are doubtful; see the notes after them.", "structure": {"cell": {"a": 3.088, "c": 9.367}, "sites": [["Ti", "1a", 0, 0, 0], ["Ti", "2g", 0, 0, 0.3245], ["V", "1d", 0.5, 0.5, 0.5], ["Ru", "2h", 0.5, 0.5, 0.1641]], "relaxed_in": "r²SCAN", "starting_structure": "a calculated one from the Alexandria database"}, "values": {"sites": {"Ti1": {"Vzz_1e21_V_per_m2": 0.04}, "Ti2": {"Vzz_1e21_V_per_m2": -0.23, "asymmetry": 0.0, "isotope": "49Ti", "quadrupole_coupling_size_MHz": 1.35, "highest_NQR_line_MHz": 0.289}, "V": {"Vzz_1e21_V_per_m2": 3.58, "asymmetry": 0.0, "Vzz_axis": "along c", "isotope": "51V", "quadrupole_coupling_size_MHz": 4.5, "highest_NQR_line_MHz": 0.965}, "Ru": {"Vzz_1e21_V_per_m2": -2.29, "asymmetry": 0.0, "isotope": "101Ru", "quadrupole_coupling_size_MHz": 25.5, "highest_NQR_line_MHz": 7.64}}}, "ground_state": {"method": "r²SCAN", "program": "dft", "energy_above_hull_meV_per_atom": 0, "magnetic_order": "antiferromagnetic"}, "notes_on_the_results": {"notes": ["By Löwdin's projections, V's d orbitals hold 3.90 electrons, and dxy + dx²−y² − (dxz + dyz)/2 − dz² is +0.04, with z along the axis of Vzz. These counts move charge from anions to cations, so they compare only between sites with like neighbours, and to about 0.03 electron. A positive imbalance makes Vzz more positive, but uneven p orbitals, which aren't counted, often outweigh it.", "At Ti1, Ti2 and Ru, a coarser mesh of k-points may change the gradient by up to a quarter, or by 0.04 × 10²¹ V/m² where it is small.", "At Ti1 the asymmetry comes out as 0.00, and 49Ti's coupling and highest NQR line as 0.233 and 0.05 MHz. Only Vzz is given as a value, and it shows only that the gradient is near zero, since in a metal so small a one may be mostly the k-mesh's noise."]}, "run_times": {"this_property": ["r²SCAN single point with electric field gradients, 2 runs (12 atoms, spin-polarised): 18 s (486 k-points) and 28 s (1,024 k-points) on 16 vCPUs (AMD EPYC).", "r²SCAN single point (12 atoms, 486 k-points, spin-polarised): 20 s on 16 vCPUs (AMD EPYC).", "Together these used 18 vCPU-minutes."]}}